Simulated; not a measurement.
{"formula": "Tl2BaThS4", "space_group": "P2/m", "property": "spin–orbit splittings at the band edges", "method": {"name": "r²SCAN with spin–orbit coupling", "program": "dft", "known_error": "In our tests on 11 semiconductors with no atom heavier than tellurium, r²SCAN's split-off energies were typically 5% under the measured ones (in Carrier and Wei, arXiv:cond-mat/0403409), while its gaps are usually too narrow, and its spin splittings have had only one test against measurement (Sakano et al., arXiv:1205.3005)."}, "notes": ["The bands, and so the gap, were made self-consistent with spin–orbit coupling, with no atom moved.", "The crystal has an inversion, which with time reversal keeps every level twofold, so no band's spins are split.", "Coordinates of k are in the reciprocal axes of the conventional cell.", "The remaining notes are on the crystal's structure and ground state.", "The gap in r²SCAN+rVV10 is typically 20 to 30% too narrow, by our tests.", "With spin–orbit coupling a gap in r²SCAN+rVV10 is usually too narrow, so it needn't be nearer the real one than the gap without."], "structure": {"cell": {"a": 7.626, "b": 4.304, "c": 7.735, "beta": 108.82}, "sites": [["Tl", "1a", 0, 0, 0], ["Tl", "1e", 0.5, 0.5, 0], ["Ba", "1f", 0, 0.5, 0.5], ["Th", "1g", 0.5, 0, 0.5], ["S", "2m", 0.2737, 0, 0.7132], ["S", "2n", 0.2887, 0.5, 0.2914]], "relaxed_in": "r²SCAN+rVV10", "starting_structure": "a calculated one from the Alexandria database"}, "values": {"r²SCAN_gap_without_the_coupling_eV": 1.79, "r²SCAN_gap_with_the_coupling_eV": 1.56, "valence_top_at": "zone-boundary point k = (0, 0, 0.5)", "conduction_bottom_at": "near k = (0.33, 0.35, −0.31)", "valence_spin_splitting_meV": 0, "valence_spin_splitting_coefficient_α_eV_Å": 0, "conduction_spin_splitting_meV": 0, "conduction_spin_splitting_coefficient_α_eV_Å": 0}, "ground_state": {"method": "r²SCAN+rVV10", "program": "dft", "energy_above_hull_meV_per_atom": 70, "magnetic_order": "none"}, "notes_on_the_results": {"notes": ["Without the coupling, neither edge is a threefold level that lies clear of the other bands, so no split-off energy is given."]}, "run_times": {"this_property": ["r²SCAN single point, 2 runs (8 atoms): 9 s (36 k-points) and 26 s (150 k-points) on 4 vCPUs (Intel Xeon).", "r²SCAN single point with band energies, 3 runs (8 atoms, 36 k-points): from 13 s (bands at 17 k-points) to 25 s (bands at 52 k-points) on 4 vCPUs (Intel Xeon), summing to 58 s.", "r²SCAN+SOC single point with band energies (8 atoms, 36 k-points, with a search for the band edges over many further k-points): 8 s on 16 vCPUs (Intel Xeon).", "Together these used 8.3 vCPU-minutes."]}}